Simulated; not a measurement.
{"formula": "MnGaAlO4", "space_group": "Cmcm", "property": "relaxed structure and formation energy", "method": {"name": "r²SCAN+U (U = 1.7 eV on Mn)", "program": "dft", "known_error": "On oxides and halides with a U in our tests, it missed measured formation enthalpies by 0.03 eV per atom and volumes by 1% on average. Its competing phases and elements may have used any of our builds. Put on one zero, their energies agreed within 0.13 meV per atom in nine of ten, but about one magnetic run in fifty ended in another state."}, "notes": ["A learned potential took the relaxation's first steps, and DFT finished it. No distortion of lower symmetry was looked for, except any that an order of spins or orbitals brings, so the crystal may be unstable against one.", "The hull is built from a list of measured and predicted phases of these elements, in the same method. Most of those were relaxed by a learned potential and then loosely by DFT, which in a few left the potential's cell as it was.", "The energies of the metals with a U, and of O₂, F₂ and Cl₂, each have a shift that is fitted to measured formation enthalpies.", "A label such as O1 counts that element's sites, in the structure's order.", "The formation energy is relative to Mn's fitted energy, α-Ga, fcc Al and O₂'s fitted energy.", "Our list of phases has no other structure of this formula, so none was compared.", "In our tests on oxides of divalent Mn or Ni, the gap in r²SCAN with a U was mostly too narrow, by up to 1.8 eV.", "r²SCAN+U can choose the wrong magnetic order, or give one to a crystal that really has none."], "structure": {"cell": {"a": 5.855, "b": 8.893, "c": 6.055}, "sites": [["Mn", "4a", 0, 0, 0], ["Ga", "4c", 0, 0.3493, 0.25], ["Al", "4c", 0, 0.6462, 0.25], ["O", "8f", 0, 0.2448, 0.5089], ["O", "8g", 0.2229, 0.506, 0.25]], "relaxed_in": "r²SCAN+U (U = 1.7 eV on Mn)", "before_relaxation": {"source": "a calculated one from the Alexandria database", "space_group": "Cmcm", "cell": {"a": 5.908, "b": 9.013, "c": 6.129}, "sites": [["Mn", "4a", 0, 0, 0], ["Ga", "4c", 0, 0.3492, 0.25], ["Al", "4c", 0, 0.6458, 0.25], ["O", "8f", 0, 0.2455, 0.5094], ["O", "8g", 0.2236, 0.5063, 0.25]]}}, "values": {"formation_energy_eV_per_atom": -2.489, "energy_above_hull_meV_per_atom": 106, "band_gap_eV": 1.86, "gap_is_direct": true, "least_direct_gap_eV": 1.86, "density_g_per_cm3": 4.54, "volume_Å3_per_atom": 11.26, "magnetic_order": "antiferromagnetic", "kind_of_order_is_decided_in_this_method": true, "net_moment_μB_per_formula_unit": 0.0, "dimensions_of_bonding": 3, "is_polar": false, "nearest_neighbours_Å": {"Al–O": 1.75, "Ga–O": 1.82, "Mn–O": 2.18}, "neighbours": {"Mn": "6 O (2 at 2.18 and 4 at 2.22 Å) [MnO₆ octahedron, angles 86 to 94°]", "Ga": "4 O (2 at 1.82 and 2 at 1.91 Å) [GaO₄, with angles of 86, 112 and 119°]", "Al": "4 O (2 at 1.75 and 2 at 1.80 Å) [AlO₄ tetrahedron, angles 93 to 113°]", "O1": "1 Al at 1.75 Å, 1 Ga at 1.82 Å (Al–O–Ga 116°) and 1 Mn at 2.18 Å", "O2": "1 Al at 1.80 Å, 1 Ga at 1.91 Å (Al–O–Ga 91°) and 2 Mn at 2.22 Å"}, "shortest_distances_of_other_pairs_Å": {"Ga–Al": 2.64, "Mn–Mn": 3.03, "Mn–Ga": 3.46, "Mn–Al": 3.49, "Al–Al": 3.99}, "lowest_mixture_of_other_formulas": [{"formula": "MnAl2O4", "space_group": "Fd-3m", "share_of_atoms": 0.5, "formation_energy_eV_per_atom": -3.024, "structure_is_from": "the Materials Project"}, {"formula": "MnGa2O4", "space_group": "Fd-3m", "share_of_atoms": 0.5, "formation_energy_eV_per_atom": -2.165, "structure_is_by_analogy": true}], "energy_above_that_mixture_meV_per_atom": 106}, "notes_on_the_results": {"notes": ["Through its 6 O, Mn shares edges with 2 Mn, and corners with 6 Ga and 6 Al. Through its 4 O, Ga shares an edge with 1 Al, and corners with 6 Mn and 2 Al. Through its 4 O, Al shares an edge with 1 Ga, and corners with 6 Mn and 2 Ga.", "Occupations of the d shells' natural orbitals, out of 1 for each spin, with U = 1.7 eV on Mn: Mn, majority 1.00 × 2, 0.99 × 3 and minority 0.09, 0.08, 0.03, 0.02 × 2.", "The band gap is direct, at Γ. The valence bands are as high at the zone-boundary point k = (0, 1, 0), to within 0.01 eV. Here k is in the reciprocal axes of the conventional cell."]}, "run_times": {"relaxation_and_ground_state": ["The learned potential PET-OMat, first guess at the structure, which DFT may not use (14 atoms): 7 s on 4 vCPUs (Intel Xeon).", "r²SCAN+U single point, 9 runs (spin-polarised): from 10 s (14 atoms, 60 k-points, light settings) to 36 s (28 atoms, 30 k-points, light settings) on 4 vCPUs, summing to 2.7 min.", "r²SCAN+U single point, 5 runs (spin-polarised): from 8 s (28 atoms, 32 k-points, light settings) to 11 s (14 atoms, 240 k-points) on 16 vCPUs (AMD EPYC), summing to 46 s.", "r²SCAN+U relaxation, 2 runs (14 atoms, spin-polarised): 9 s (60 k-points, 5 steps) and 18 s (240 k-points, 6 steps) on 16 vCPUs (AMD EPYC).", "r²SCAN+U single point with band energies, 2 runs (14 atoms, 240 k-points, spin-polarised): 9 s (bands at 10 k-points) and 15 s (bands at 129 k-points) on 16 vCPUs (AMD EPYC).", "Together these used 37 vCPU-minutes."]}}